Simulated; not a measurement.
{"formula": "La2Ag4Ga3Al", "space_group": "P-4m2", "property": "optical response and colour of a metal", "method": {"name": "r²SCAN", "program": "dft", "known_error": "In our tests on 21 metals, its reflectance near 633 nm missed the measured one by 4 percentage points in the median, but by 19 to 28 in copper, TiN and AuAl₂, and in an earlier test by 38 in VN."}, "notes": ["The spectrum is that of independent particles, without local fields or spin–orbit coupling. The free electrons' damping isn't calculated, but taken as 0.1 eV. The transitions between bands are smeared by 0.1 eV, and their lifetimes, which would smooth peaks and dips, are left out.", "A reflectance is a flat surface's at normal incidence, and the colour is that of its mirror reflection in daylight. They and ε are means over polarisations. The film is free-standing and has that mean ε, and the sunlight is AM1.5G. The sphere is far smaller than the wavelength, and a value for a range is a mean over photon energy.", "r²SCAN puts the filled d bands of Ag too high, so any transitions from them begin too low, in a true metal by some tenths of an eV. r²SCAN misplaces the f levels of La, so the transitions from or to them are unreliable.", "The lowest plasmon is taken as the first energy at which ε₁ rises through zero with an ε₂ under 2, or under 5 if that zero is sharp. The strongest peak of energy loss can lie far higher. Over 8 eV ε₁ often grazes zero, so the plasmon can be many eV wide, and another zero could have counted. Its energy hasn't been tested against measurement."], "values": {"unscreened_plasma_energy_of_free_electrons_eV": 4.91, "least_unscreened_plasma_energy_over_polarisations_eV": 4.54, "polarisation_of_plasmon_and_onset": "across c", "lowest_plasmon_eV": 11.88, "interband_onset_eV": null, "reflectance_percent": {"450 nm": 50, "550 nm": 55, "633 nm": 60, "650 nm": 60}, "permittivity_at_633_nm": {"ε1": -7.9, "ε2": 16}, "interband_ε2": {"0.5 eV": 58, "0.75 eV": 38, "1 eV": 26, "1.25 eV": 21, "1.5 eV": 18, "2 eV": 15, "3 eV": 7.8, "5 eV": 7.4}, "plasmonic_quality_−ε1/ε2_at_633_nm": 0.5, "colour_CIELAB": {"L*": 80, "a*": 0, "b*": 7, "C*": 7}, "sunlight_absorbed_by_an_opaque_piece_percent": 37, "daylight_through_a_10_nm_film_percent": 33, "width_of_hyperbolic_range_eV": 0.0, "absorption_of_a_small_sphere_in_water_um2_per_um3": {"400 to 700 nm": 24, "700 to 1350 nm": 6.2}, "mean_interband_ε2_from_800_to_2500_nm": 30}, "structure": {"cell": {"a": 4.411, "c": 10.875}, "sites": [["La", "2g", 0, 0.5, 0.249], ["Ag", "1a", 0, 0, 0], ["Ag", "1b", 0.5, 0.5, 0], ["Ag", "2g", 0, 0.5, 0.6302], ["Ga", "1c", 0.5, 0.5, 0.5], ["Ga", "2g", 0, 0.5, 0.8655], ["Al", "1d", 0, 0, 0.5]], "relaxed_in": "r²SCAN", "starting_structure": "a calculated one from the Alexandria database"}, "ground_state": {"method": "r²SCAN", "program": "dft", "energy_above_hull_meV_per_atom": 60, "magnetic_order": "none"}, "notes_on_the_results": {"notes": ["The free electrons' plasma energy is 4.91 eV (5.1 across c and 4.5 along c). The plasmon is given for light polarised across c, where the crystal conducts best. That polarisation's ε₁ first rises through zero at 3.05 eV, but with an ε₂ of 7.4 that is too damped to count as a plasmon. The lowest zero that is sharp, or has little loss, is the plasmon at 11.88 eV.", "Up to 8 eV, the mean ε₂ of the transitions between bands has a local peak of 9.9 at 3.8 eV. For light polarised across c, the ε₂ of the transitions between bands is already over 1 at 0.3 eV, the lowest energy that is looked at, so no onset is given. A clear window, in which it stays under 1 just above the plasmon, is looked for only where the plasmon lies under 5 eV.", "At 633 nm, by axis, ε is −11 + 19i across c and −2.6 + 11i along c. Depending on the polarisation, it reflects 66% across c and 49% along c, a contrast of 17 points.", "Between 0.5 and 5 eV, a small sphere of it in water absorbs with its most prominent peak at 2.90 eV, where its cross-section for each volume is 39 μm² per μm³ and ε is −2.1 + 6.9i for the polarisation that absorbs most. By 5 eV that cross-section has risen further, to 70. The sphere's plasmon needs ε₁ near −3.5 and a small ε₂.", "From 3.05 eV to 3.17 eV, ε₁ is negative for one polarisation and positive for another, and that is the widest of several such stretches. But to count as hyperbolic it has to be larger in size than ε₂ in both, and no such range is 0.05 eV wide. Within that stretch it comes nearest at 3.12 eV, where ε is 0.30 + 8.3i across c and −0.71 + 9.7i along c."]}, "run_times": {"this_property": ["r²SCAN single point with independent-particle optics (10 atoms, 294 k-points, 147-point k-mesh for the optics, 158 bands, k·p interpolation between the k-points): 1.9 min on 4 vCPUs (AMD EPYC)."]}}